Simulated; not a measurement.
{"formula": "Ta2PtTe6", "space_group": "C2/m", "property": "orbital make-up of the electronic states", "method": {"name": "r²SCAN+rVV10, with Löwdin's projections of the states", "program": "our DFT code", "known_error": "In our tests on 61 crystals, our DFT code and VASP agreed within 0.05 eV on a centre and 1 point on a share nine times in ten, but another choice of orbitals often changes a share by 10 to 60% of itself, and typically moves a centre by 0.1 eV, or by 0.3 for an early metal's d and 0.7 for a metal's p."}, "notes": ["Our DFT code projects the states on free atoms' orbitals, made orthogonal by Löwdin's method, and our own script averages over energy, so counts and shares are approximate.", "A shell's centre is the mean energy of the middle 80% of its filled states, over all its element's atoms, and its marks are the means around their 10% and 90% points. Its count includes its share of the bonds, so a formally empty shell has one too.", "Energies are from the Fermi level, and states are counted down to −12 eV, or −17 for Ta 5d, Te 5s and Te 5p. A shell may have gaps between its marks, so its centre is a mean and needn't be a level. Weight in a distant band can pull a mark far out, and the centre too.", "Densities of states are of both spins, and are converged to about 5%, except beside narrow peaks and in dips. Those at the Fermi level are averaged over about 0.1 eV, so beside a steep edge they take in its tail.", "The rest of the states lies in shells that aren't named, such as most elements' outer s, or in no orbital, as between the atoms. Most metals' empty p shells aren't projected on, so their neighbours' counts and shares take in part of that weight.", "These states are calculated without spin–orbit coupling, which would split Pt 5d, Ta 5d and Te 5p."], "structure": {"cell": {"a": 17.14, "b": 3.7, "c": 8.071, "beta": 105.87}, "sites": [["Pt", "2a", 0, 0, 0], ["Ta", "4i", 0.3139, 0, 0.6198], ["Te", "4i", 0.1504, 0, 0.6065], ["Te", "4i", 0.1635, 0, 0.1037], ["Te", "4i", 0.4866, 0, 0.7554]], "relaxed_in": "r²SCAN+rVV10", "starting_structure": "a calculated one from the Alexandria database"}, "values": {"filled_shells": {"Pt 5d": {"electrons_per_atom": 8.9, "centre_eV": -3.94, "lower_mark_eV": -5.7, "upper_mark_eV": -1.8}, "Ta 5d": {"electrons_per_atom": 4.1, "centre_eV": -2.26, "lower_mark_eV": null, "upper_mark_eV": -0.3}, "Te 5s": {"electrons_per_atom": 1.8, "centre_eV": -11.3, "lower_mark_eV": -12.4, "upper_mark_eV": -7.0}, "Te 5p": {"electrons_per_atom": 4.2, "centre_eV": -2.96, "lower_mark_eV": -5.4, "upper_mark_eV": -0.8}}, "states_at_the_fermi_level_per_eV_per_atom": 0.49, "mean_states_per_eV_per_atom_in_ranges_from_the_fermi_level": {"−1.5 to 0 eV": 0.71, "−0.3 to 0 eV": 0.63, "0 to 0.3 eV": 0.35, "0 to 1.5 eV": 0.35}, "shares_at_the_fermi_level_percent": {"Ta 5d": 47, "Te 5p": 45, "Pt 5d": 3, "Te 5s": 1, "the rest": 3}, "states_at_the_fermi_level_per_eV_per_atom_of_its_element": {"Pt 5d": 0.14, "Ta 5d": 1.04, "Te 5s": 0.009, "Te 5p": 0.33}}, "ground_state": {"method": "r²SCAN+rVV10", "program": "our DFT code", "energy_above_hull_meV_per_atom": 31, "magnetic_order": "none"}, "notes_on_the_results": {"notes": ["Part of Ta 5d lies far down, among the s bands, which pull its lower mark down to −7.0 eV, so that isn't given as a value.", "Within 1.5 eV of the Fermi level the density of states, per eV and atom and averaged over about 0.1 eV, is highest (0.87) at the lower end of that range. Within 1.5 eV of the Fermi level it is lowest (0.19) at +1.00 eV."]}, "run_times": {"this_property": ["Our DFT code, r²SCAN+rVV10 single point with density of states (9 atoms, 500 k-points, 2,916-point k-mesh for the density of states): 88 s on 16 vCPUs (AMD EPYC)."]}}